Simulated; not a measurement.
{"formula": "CoMnS2", "space_group": "P-4m2", "property": "quasiparticle band gap", "method": {"name": "G₀W₀ from HSE06, without phonons or spin–orbit coupling, but for the values that name the coupling", "program": "VASP 6.6.1", "known_error": "In our tests on 15 magnetic insulators of 3d metals, G₀W₀ from HSE06 was within 0.45 eV of the measured gap, mostly an optical one, in five of divalent manganese, and 0.8 to 1.8 eV too wide in the others, but in one more, which r²SCAN leaves nearly without a gap, it was 1.1 eV too narrow."}, "notes": ["The least direct gap is taken within one spin.", "HSE06 can open a false gap in a magnetic chalcogenide, pnictide or intermetallic compound of V, Cr, Fe, Co or Ni that is really a metal, or make a real gap far too wide: in one of our tests three times the measured one.", "VASP gives the quasiparticle levels, in the ground state's magnetic order, and our own scripts extrapolate them in k-points and basis and interpolate them between k-points.", "The remaining notes are on the crystal's structure and ground state.", "Without a U, r²SCAN+rVV10 can turn an insulating sulfide or selenide with moments into a metal, as r²SCAN did GaV₄S₈ in our tests, though most such metals had no gap in HSE06 either.", "r²SCAN+rVV10 can give a metal moments that are too large, or that the real one lacks, and can choose the wrong order."], "caution": "The crystal's structure or ground state is in some doubt; see the notes after the results.", "structure": {"cell": {"a": 3.972, "c": 4.786}, "sites": [["Co", "1a", 0, 0, 0], ["Mn", "1b", 0.5, 0.5, 0], ["S", "2g", 0, 0.5, 0.2565]], "relaxed_in": "r²SCAN+rVV10", "starting_structure": "a calculated one from the Alexandria database"}, "values": {"band_gap_eV": 1.58, "gap_type": "indirect", "valence_top_at": "R", "conduction_bottom_at": "M", "least_direct_gap_eV": 2.47, "least_direct_gap_at": "M", "numerical_error_eV": 0.12, "band_gap_with_spin_orbit_eV": 1.55, "band_gap_in_HSE06_eV": 1.32, "distance_between_the_two_spins'_valence_tops_eV": 0.86, "distance_between_the_two_spins'_conduction_bottoms_eV": 0.96, "quasiparticle_weight_at_valence_top": 0.75, "quasiparticle_weight_at_conduction_bottom": 0.71}, "ground_state": {"method": "r²SCAN+rVV10", "program": "our DFT code", "energy_above_hull_meV_per_atom": 160, "band_gap_eV": 0.0, "magnetic_order": "ferrimagnetic"}, "notes_on_the_results": {"notes": ["Both edges belong to the majority spin.", "The valence top of the majority spin lies 0.86 eV above the other spin's, and the conduction bottom of the majority spin lies 0.96 eV below the other spin's. The two bottoms lie 0.88 eV apart in HSE06.", "By their charge within the atoms' spheres, the states at the top are 33% S p, 24% Mn d and 18% Co d, and those at the bottom 61% Co d. Those at the other spin's bottom are 40% Mn d. In these runs HSE06's own gap is 1.32 eV. The electrons' permittivity ε∞, in the RPA on HSE06's orbitals, is 5.3 on the finest mesh. The quasiparticles' weights Z are 0.75 at the top and 0.71 at the bottom.", "Convergence: meshes of 8 and 16 k-points, with the screening and the empty bands cut off at 100 eV, put the two edge states 1.85 eV apart. Extrapolating the mesh changes that by 0.00 eV, and extrapolating the basis by −0.27 eV. These steps are numerical, and only their sum is G₀W₀'s gap. The basis's effect was found by G₀W₀ from r²SCAN+U on a coarse mesh, with cutoffs of up to 400 eV, and carried to these states by a fit on their orbitals. The gap's numerical error is about ±0.12 eV, mostly from the basis. The error of the conduction bottoms' distance is about ±0.12 eV.", "With spin–orbit coupling and the spins along c, the gap is 1.55 eV and the two spins' conduction bottoms lie 0.97 eV apart. The shifts are those of like states in self-consistent r²SCAN+U, at the edges' k-points and others near them in energy. That run has a U of 4 eV, starts from the collinear filling of the d orbitals, and tries no other.", "The remaining notes are on the crystal's structure and ground state.", "The crystal's relaxation moved far from the starting structure.", "Learned potentials relaxed some other structures of this formula and put them higher, and DFT didn't calculate them, so one may still be lower."]}, "run_times": {"this_property": ["Our DFT code, r²SCAN+rVV10 single point with band energies (4 atoms, 2,880 k-points, bands at 1 k-point, spin-polarised): 8 s on 16 vCPUs (AMD EPYC).", "Our DFT code, HSE06 single point with band energies (4 atoms, 216 k-points, bands at 3 k-points, spin-polarised): 24 s on 16 vCPUs (AMD EPYC)."]}}